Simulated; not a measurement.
{"formula": "Sc6PSe5", "space_group": "C2/m", "property": "electric field gradients and quadrupole couplings", "method": {"name": "r²SCAN", "program": "dft", "known_error": "In our tests on 74 crystals, 83 quadrupole couplings of various elements lay typically 10% from the measured ones, and within 25% four times in five, though small ones can be far off."}, "notes": ["The gradients are for atoms at rest. Vzz is the tensor's principal value of largest size. A coupling is the size of eQVzz/h, for the isotope's tabulated quadrupole moment Q (Stone, IAEA, INDC(NDS)-0833, 2021). A site's number counts its element's sites in the structure's order."], "caution": "Some of these results are doubtful; see the notes after them.", "values": {"sites": {"Sc1": {"Vzz_1e21_V_per_m2": -2.06, "asymmetry": 0.05, "Vzz_axis": "towards a neighbouring P", "isotope": "45Sc", "quadrupole_coupling_size_MHz": 11.0, "highest_NQR_line_MHz": 2.35}, "Sc2": {"Vzz_1e21_V_per_m2": -1.9, "asymmetry": 0.13, "Vzz_axis": "towards a neighbouring P", "isotope": "45Sc", "quadrupole_coupling_size_MHz": 10.1, "highest_NQR_line_MHz": 2.16}, "P": {"Vzz_1e21_V_per_m2": -0.08, "asymmetry": 0.77}, "Se1": {"Vzz_1e21_V_per_m2": 3.82, "asymmetry": 0.55}, "Se2": {"Vzz_1e21_V_per_m2": -0.96, "asymmetry": 0.42}, "Se3": {"Vzz_1e21_V_per_m2": -2.53, "asymmetry": 0.3}}}, "structure": {"cell": {"a": 6.666, "b": 11.573, "c": 6.68, "beta": 109.43}, "sites": [["Sc", "4i", 0.229, 0, 0.7663], ["Sc", "8j", 0.2316, 0.1535, 0.2341], ["P", "2a", 0, 0, 0], ["Se", "2d", 0, 0.5, 0.5], ["Se", "4g", 0, 0.3336, 0], ["Se", "4h", 0, 0.1714, 0.5]], "relaxed_in": "r²SCAN", "starting_structure": "a calculated one from the Alexandria database"}, "ground_state": {"method": "r²SCAN", "program": "dft", "energy_above_hull_meV_per_atom": 0, "magnetic_order": "none"}, "notes_on_the_results": {"notes": ["At P, Se1, Se2 and Se3, a coarser mesh of k-points may change the gradient by up to a quarter, or by 0.04 × 10²¹ V/m² where it is small."]}, "run_times": {"this_property": ["r²SCAN single point with electric field gradients, 2 runs (12 atoms): 14 s (420 k-points) and 30 s (900 k-points) on 16 vCPUs (AMD EPYC)."]}}